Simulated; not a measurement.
{"property": "adsorption energy beyond DFT", "adsorbate": "HNMe2", "adsorbate_name": "dimethylamine", "adsorbate_formula": "C2H7N", "surface": "bare monoclinic ZrO₂(-111)", "series": ["Adsorption of ammonia and the methylamines on bare monoclinic ZrO₂(-111), changing the number of methyl groups", "Adsorption of the secondary amines on bare monoclinic ZrO₂(-111), changing the alkyl groups", "Adsorption of HNMe2 on bare oxides, changing the oxide", "Adsorption of HNMe2 on monoclinic ZrO₂(-111), changing how the surface is ended"], "definition": "The energy of the slab with one adsorbate, less those of the relaxed clean slab and the free adsorbate, so that a negative one means binding. It has no zero-point, thermal or spin–orbit term.", "slab": "The slab was cut from the bulk crystal, with 3 trilayers, of which the lowest is held. Its back is bare and relaxed. Its cell has 72 O and 36 Zr, and one adsorbate on one side, which is 0.75 per nm².", "structures": "A value beyond DFT is from single points on r²SCAN+rVV10's lattice and structures, and not at its own minimum. The structure with the adsorbate is the lowest found in which it stays whole, from poses that learned potentials proposed. Its N is bonded to 1 Zr of the surface.", "methods": {"RPA": "Exact exchange and the RPA's correlation on PBEsol's orbitals, with PAW, cutoffs of 570 eV for the orbitals and 200 eV for the response, and the DFT code's own corrections for that cutoff and for the mesh. It takes the whole slab, without spin, in a cell 22 Å high, with the Γ point, and the free adsorbate in a box. rSE adds renormalised single excitations.", "the functionals": "Plane-wave PAW DFT, with a dipole correction and Gaussian smearing of 0.01 eV, extrapolated to none. r²SCAN+rVV10 relaxed the slabs at a cutoff of 570 eV with the Γ point. rev-vdW-DF2, RPBE-D3, HSE06-D3 and ωB97M-V are self-consistent single points on those structures, at 510 eV (570 for ωB97M-V). D3 is the dftd3 library's, with zero damping for RPBE and Becke–Johnson damping for HSE06. The free adsorbate is in a box, at Γ, relaxed from a conformer that the learned potential OrbMol chose. The DFT code's cutoffs are the middle of a smooth edge, and its single points have its search for lower electronic states. The slab's runs have no spin, and that with the adsorbate was tested for a magnetic state."}, "known_errors": {"beyond DFT": "This sort of face and adsorbate is unchecked against measurements. Against 13 measured energies of small molecules on bare TiO₂, RPA+rSE erred by 0.23 eV (29%) on average, nearly all by binding too strongly, which missed our marks; RPA erred by 0.06 eV (8%) on average, which met our marks; r²SCAN+rVV10 erred by 0.14 eV (18%) in the same cases. rSE can overshoot in bonds to a metal with an empty d shell. In 76 adsorptions on covalent faces, mostly weak ones (with a median of 0.4 eV), correcting a cluster to CCSD(T) moved RPA+rSE by 0.03 eV (6%) on average, and the RPA alone lay 0.09 eV (17%) from the result. In tests of convergence alone, a finer mesh or a higher response cutoff moved the RPA by 0.01 eV (1%) on average.", "the functionals": "Against 25 measured energies of small molecules on bare MgO, TiO₂ and ZnO, r²SCAN+rVV10 passed our check. It missed them by 0.12 eV on average (20% of their mean), always binding too strongly, and changes between like cases by 0.08 eV (23%). The other methods' errors in the energies were 9% in rev-vdW-DF2, 17% in RPBE-D3, 24% in HSE06-D3 and 19% in ωB97M-V. In 76 adsorptions of molecules on silicon and, less often, its oxide and nitride, mostly weak ones, the mean differences from our values corrected to CCSD(T) were 8% (0.05 eV) for r²SCAN+rVV10, 10% for rev-vdW-DF2, 12% for ωB97M-V, 15% for RPBE-D3 and 17% for HSE06-D3. In 70 random cases, two searches that were at least as thorough as this one differed by over 0.05 eV in five (by up to 1.2 eV, or about 50%), and in a sixth only one of them found a minimum with the molecule whole. So a lower structure is missed in a few per cent or more. In 25 cases, 1.3 to 2 times the area moved the energy by 0.02 eV on average (1%), and 0.19 at most. In 27 cases on nine crystalline faces, a slab half as thick again moved it by 0.01 eV on average (1%) and 0.08 at most, but on rutile TiO₂(110) the thickness moved it by up to 0.3 eV (12%)."}, "adsorption_energy_eV": {"RPA+rSE": -1.62, "RPA": -1.46, "r²SCAN+rVV10": -1.57, "rev-vdW-DF2": -1.42, "RPBE-D3": -1.39, "HSE06-D3": -1.58, "ωB97M-V": -1.63}, "agreement": "All the methods agree on the sign.", "parts_of_RPA+rSE_eV": {"without_correlation": -0.53, "RPA_correlation": -0.93, "single_excitations": -0.16}, "structure": {"about": "In Å, from the slab's nearest atom, with z along the outward normal.", "cell_ang": [[11.97, 0.0, 0.0], [-4.981, 11.115, 0.0], [0.0, 0.0, 30.0]], "adsorbate": ["C -2.64 -2.68 2.10", "N -1.46 -2.64 1.22", "C -0.35 -3.40 1.80", "H -3.44 -2.08 1.67", "H -2.99 -3.71 2.17", "H -2.41 -2.31 3.10", "H -1.16 -1.67 1.11", "H 0.56 -3.19 1.23", "H -0.56 -4.47 1.75", "H -0.16 -3.11 2.84"], "nearest_atoms_of_the_slab": ["O 0.00 0.00 0.00", "Zr -2.09 -3.00 -1.07", "O -2.74 -0.84 -0.52", "O -0.06 -2.43 -1.28", "O -0.84 -4.77 -0.95", "O -3.30 -4.59 -0.43", "Zr 1.08 -4.23 -1.47", "O 2.95 -4.64 -0.54", "Zr -1.48 0.97 -0.93", "O -0.61 -7.33 -0.01", "Zr 1.15 -0.76 -1.46", "O -6.26 -3.64 0.00", "Zr -4.58 -0.51 -1.45", "O -4.11 -2.54 -1.91", "Zr -2.14 -6.46 -0.92", "O 3.01 -0.84 -0.45", "O 2.32 -2.66 -2.16"]}, "run_times": ["the RPA on PBEsol's orbitals, in the DFT code (118 atoms): 60 s on one H200.", "the RPA on PBEsol's orbitals, in the DFT code (108 atoms): 62 s on one H100.", "the RPA on PBEsol's orbitals, for the free adsorbate, in the DFT code (10 atoms): 26 s on one H100."]}